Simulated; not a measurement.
{"material": "amorphous Tb₀.₆Hf₀.₄O₁.₇ on GaN", "family": "amorphous insulators on GaN and silicon carbide", "design": {"channel": "GaN", "host": "Tb", "guest": "Hf", "share": 0.4, "nitrogen": 0}, "what": "one periodic stack of partly crystallised Tb₀.₆Hf₀.₄O₁.₇ and GaN(0001), with two interfaces", "formula": "Ga120Hf16Tb24H18N120O77", "method": "Quenched from the melt with the learned potential PET-MAD, and partly relaxed in r²SCAN (our DFT code) with the channel's inner planes held. The barriers use this stack's line-up, HSE06 edges for the channel, and dielectric-dependent PBE0 edges for the vibrating glass. The channel is two mirrored halves, whose backs are capped with hydrogen and face each other across a gap.", "check_against_measurements": {"summary": "Barriers for holes were compared with 18 photoemission values from three groups, mostly of simple oxides on GaN. A change of insulator within one group's values was 0.63 eV off, against 1.03 eV for predicting no change, but among the metal oxides alone it was hardly better than predicting no change. Barriers for electrons failed the same check (1.6 eV off, no better than no change), and oxynitrides, the interface's own dipole and the other properties are unchecked.", "properties": {"barrier for holes": {"bar": "missed, with an error in a change of 0.63 eV, where 0.5 was allowed and predicting no change gives 1.03", "least_change_taken_as_resolved": "0.65 eV"}}, "failed": {"barrier for electrons": "an error in a change of 1.63 eV, against a bar of 0.50 and 1.60 for predicting no change"}}, "known_limit": "Against 12 measured cases on GaN and SiC, ten of this method's conduction edges were within about 0.8 eV, as often high as low. MgO's was about 3 eV too low, and that of an oxide of Al and Ti 1.5 eV too high. So a change in the barrier for electrons between insulators was no better than predicting none. Where our DFT code holds a lanthanide's 4f shell in the core, it uses pslibrary's PAW files with an added f projector. That projector was set by agreement with VASP, so a repeat in VASP isn't wholly independent.", "caveats": ["The learned potential treated Tb as Y. DFT has Tb with its 4f shell in the core, so the edges leave out any 4f levels.", "By our own rule, a cell is partly crystallised if its cations' strongest Bragg peak is over half a perfect crystal's. Glassy ones have 0.15 to 0.4 of it, and some lie between.", "The hybrid's gaps of these glasses can miss those of real films by about 2 eV either way. Silica's is 9.9 eV against a measured 8.9 (Afanas'ev and Stesmans, 2000), and MgO's barriers on GaN are 2.3 eV for holes and 0.1 for electrons, against a measured 1.2 and 2.8 (Supardan and colleagues, 2019)."], "quench_ps": 13.8, "partly_crystallised": true, "strongest_bragg_peak_of_the_cations": 0.641, "barriers_ev": {"electrons": 1.04, "holes": 1.709}, "r2scan_gap_at_one_k_point_ev": 2.209, "largest_force_left_ev_angstrom": 0.093, "structure_from_learned_potential": {"lattice_angstrom": [[9.567, 5.524, 0.0], [-9.567, 5.524, 0.0], [0.0, 0.0, 45.471]], "sites_fractional": [["Ga", 0.9964, 0.4955, 0.6169], ["Ga", 0.1673, 0.8319, 0.6165], ["Ga", 0.9995, 0.9905, 0.6174], ["Ga", 0.1633, 0.3211, 0.6197], ["Ga", 0.3247, 0.6597, 0.6182], ["Ga", 0.3381, 0.1661, 0.617], ["Ga", 0.4946, 0.4976, 0.6162], ["Ga", 0.6671, 0.8218, 0.6184], ["Ga", 0.5007, 0.9914, 0.6177], ["Ga", 0.6658, 0.3324, 0.6126], ["Ga", 0.834, 0.6593, 0.6125], ["Ga", 0.83, 0.1588, 0.6188], ["N", 0.1616, 0.6622, 0.6026], ["N", 0.337, 0.9976, 0.6031], ["N", 0.1662, 0.1591, 0.6037], ["N", 0.3237, 0.4923, 0.6035], ["N", 0.4988, 0.8228, 0.6043], ["N", 0.4988, 0.3332, 0.6015], ["N", 0.6644, 0.6599, 0.6019], ["N", 0.832, 0.9946, 0.6045], ["N", 0.6658, 0.1606, 0.6033], ["N", 0.8353, 0.494, 0.6], ["N", 0.0023, 0.8305, 0.6014], ["N", 0.9978, 0.3259, 0.6051], ["Ga", 0.166, 0.6662, 0.56], ["Ga", 0.334, 0.9999, 0.5602], ["Ga", 0.1668, 0.1661, 0.5605], ["Ga", 0.3313, 0.4988, 0.5605], ["Ga", 0.4997, 0.8314, 0.5607], ["Ga", 0.4991, 0.3335, 0.5592], ["Ga", 0.6657, 0.666, 0.5594], ["Ga", 0.8332, 0.9993, 0.5607], ["Ga", 0.6667, 0.1649, 0.56], ["Ga", 0.8345, 0.4995, 0.5583], ["Ga", 0.0014, 0.8341, 0.5592], ["Ga", 0.0001, 0.3322, 0.561], ["N", 0.0, 0.5, 0.5458], ["N", 0.1667, 0.8333, 0.5458], ["N", 0.0, 0.0, 0.5458], ["N", 0.1667, 0.3333, 0.5458], ["N", 0.3333, 0.6667, 0.5458], ["N", 0.3333, 0.1667, 0.5458], ["N", 0.5, 0.5, 0.5458], ["N", 0.6667, 0.8333, 0.5458], ["N", 0.5, 0.0, 0.5458], ["N", 0.6667, 0.3333, 0.5458], ["N", 0.8333, 0.6667, 0.5458], ["N", 0.8333, 0.1667, 0.5458], ["Ga", 0.0, 0.5, 0.5028], ["Ga", 0.1667, 0.8333, 0.5028], ["Ga", 0.0, 0.0, 0.5028], ["Ga", 0.1667, 0.3333, 0.5028], ["Ga", 0.3333, 0.6667, 0.5028], ["Ga", 0.3333, 0.1667, 0.5028], ["Ga", 0.5, 0.5, 0.5028], ["Ga", 0.6667, 0.8333, 0.5028], ["Ga", 0.5, 0.0, 0.5028], ["Ga", 0.6667, 0.3333, 0.5028], ["Ga", 0.8333, 0.6667, 0.5028], ["Ga", 0.8333, 0.1667, 0.5028], ["N", 0.1667, 0.6667, 0.4887], ["N", 0.3333, 1.0, 0.4887], ["N", 0.1667, 0.1667, 0.4887], ["N", 0.3333, 0.5, 0.4887], ["N", 0.5, 0.8333, 0.4887], ["N", 0.5, 0.3333, 0.4887], ["N", 0.6667, 0.6667, 0.4887], ["N", 0.8333, 1.0, 0.4887], ["N", 0.6667, 0.1667, 0.4887], ["N", 0.8333, 0.5, 0.4887], ["N", 0.0, 0.8333, 0.4887], ["N", 1.0, 0.3333, 0.4887], ["Ga", 0.1667, 0.6667, 0.4457], ["Ga", 0.3333, 1.0, 0.4457], ["Ga", 0.1667, 0.1667, 0.4457], ["Ga", 0.3333, 0.5, 0.4457], ["Ga", 0.5, 0.8333, 0.4457], ["Ga", 0.5, 0.3333, 0.4457], ["Ga", 0.6667, 0.6667, 0.4457], ["Ga", 0.8333, 1.0, 0.4457], ["Ga", 0.6667, 0.1667, 0.4457], ["Ga", 0.8333, 0.5, 0.4457], ["Ga", 0.0, 0.8333, 0.4457], ["Ga", 1.0, 0.3333, 0.4457], ["N", 0.0, 0.5, 0.4316], ["N", 0.1667, 0.8333, 0.4316], ["N", 0.0, 0.0, 0.4316], ["N", 0.1667, 0.3333, 0.4316], ["N", 0.3333, 0.6667, 0.4316], ["N", 0.3333, 0.1667, 0.4316], ["N", 0.5, 0.5, 0.4316], ["N", 0.6667, 0.8333, 0.4316], ["N", 0.5, 0.0, 0.4316], ["N", 0.6667, 0.3333, 0.4316], ["N", 0.8333, 0.6667, 0.4316], ["N", 0.8333, 0.1667, 0.4316], ["Ga", 0.0, 0.5, 0.3886], ["Ga", 0.1667, 0.8333, 0.3886], ["Ga", 0.0, 0.0, 0.3886], ["Ga", 0.1667, 0.3333, 0.3886], ["Ga", 0.3333, 0.6667, 0.3886], ["Ga", 0.3333, 0.1667, 0.3886], ["Ga", 0.5, 0.5, 0.3886], ["Ga", 0.6667, 0.8333, 0.3886], ["Ga", 0.5, 0.0, 0.3886], ["Ga", 0.6667, 0.3333, 0.3886], ["Ga", 0.8333, 0.6667, 0.3886], ["Ga", 0.8333, 0.1667, 0.3886], ["N", 0.1667, 0.6667, 0.3745], ["N", 0.3333, 1.0, 0.3745], ["N", 0.1667, 0.1667, 0.3745], ["N", 0.3333, 0.5, 0.3745], ["N", 0.5, 0.8333, 0.3745], ["N", 0.5, 0.3333, 0.3745], ["N", 0.6667, 0.6667, 0.3745], ["N", 0.8333, 1.0, 0.3745], ["N", 0.6667, 0.1667, 0.3745], ["N", 0.8333, 0.5, 0.3745], ["N", 0.0, 0.8333, 0.3745], ["N", 1.0, 0.3333, 0.3745], ["H", 0.3333, 1.0, 0.3521], ["H", 0.1667, 0.1667, 0.3521], ["H", 0.3333, 0.5, 0.3521], ["H", 0.5, 0.8333, 0.3521], ["H", 0.6667, 0.6667, 0.3521], ["H", 0.6667, 0.1667, 0.3521], ["H", 0.8333, 0.5, 0.3521], ["H", 0.0, 0.8333, 0.3521], ["H", 1.0, 0.3333, 0.3521], ["Ga", 0.0014, 0.5017, 0.0005], ["Ga", 0.1687, 0.8396, 1.0], ["Ga", 0.0004, 0.9991, 0.9993], ["Ga", 0.164, 0.3332, 0.9969], ["Ga", 0.3331, 0.6747, 0.9976], ["Ga", 0.337, 0.1727, 0.0005], ["Ga", 0.5024, 0.5052, 0.9982], ["Ga", 0.6652, 0.8322, 0.002], ["Ga", 0.5001, 0.0083, 0.9986], ["Ga", 0.671, 0.3375, 0.0022], ["Ga", 0.839, 0.6676, 0.9991], ["Ga", 0.8324, 0.1689, 0.0005], ["N", 0.1676, 0.6705, 0.0134], ["N", 0.3346, 0.0051, 0.0144], ["N", 0.166, 0.1695, 0.013], ["N", 0.3316, 0.5035, 0.0112], ["N", 0.4983, 0.8372, 0.0135], ["N", 0.5033, 0.3401, 0.0141], ["N", 0.6691, 0.666, 0.014], ["N", 0.8345, 0.0021, 0.0135], ["N", 0.6678, 0.1687, 0.0148], ["N", 0.8376, 0.5033, 0.0151], ["N", 0.0014, 0.8365, 0.0144], ["N", 0.0018, 0.3346, 0.0139], ["Ga", 0.1673, 0.6674, 0.0566], ["Ga", 0.3338, 0.0006, 0.0569], ["Ga", 0.1664, 0.1673, 0.0563], ["Ga", 0.3329, 0.5005, 0.0556], ["Ga", 0.499, 0.8337, 0.0566], ["Ga", 0.5004, 0.3346, 0.057], ["Ga", 0.667, 0.6657, 0.0568], ["Ga", 0.834, 0.0005, 0.0569], ["Ga", 0.6665, 0.1663, 0.0573], ["Ga", 0.8343, 0.501, 0.0574], ["Ga", 0.0002, 0.8337, 0.0569], ["Ga", 0.0009, 0.3336, 0.0568], ["N", 0.0, 0.5, 0.0712], ["N", 0.1667, 0.8333, 0.0712], ["N", 0.0, 0.0, 0.0712], ["N", 0.1667, 0.3333, 0.0712], ["N", 0.3333, 0.6667, 0.0712], ["N", 0.3333, 0.1667, 0.0712], ["N", 0.5, 0.5, 0.0712], ["N", 0.6667, 0.8333, 0.0712], ["N", 0.5, 0.0, 0.0712], ["N", 0.6667, 0.3333, 0.0712], ["N", 0.8333, 0.6667, 0.0712], ["N", 0.8333, 0.1667, 0.0712], ["Ga", 0.0, 0.5, 0.1142], ["Ga", 0.1667, 0.8333, 0.1142], ["Ga", 0.0, 0.0, 0.1142], ["Ga", 0.1667, 0.3333, 0.1142], ["Ga", 0.3333, 0.6667, 0.1142], ["Ga", 0.3333, 0.1667, 0.1142], ["Ga", 0.5, 0.5, 0.1142], ["Ga", 0.6667, 0.8333, 0.1142], ["Ga", 0.5, 0.0, 0.1142], ["Ga", 0.6667, 0.3333, 0.1142], ["Ga", 0.8333, 0.6667, 0.1142], ["Ga", 0.8333, 0.1667, 0.1142], ["N", 0.1667, 0.6667, 0.1283], ["N", 0.3333, 1.0, 0.1283], ["N", 0.1667, 0.1667, 0.1283], ["N", 0.3333, 0.5, 0.1283], ["N", 0.5, 0.8333, 0.1283], ["N", 0.5, 0.3333, 0.1283], ["N", 0.6667, 0.6667, 0.1283], ["N", 0.8333, 1.0, 0.1283], ["N", 0.6667, 0.1667, 0.1283], ["N", 0.8333, 0.5, 0.1283], ["N", 0.0, 0.8333, 0.1283], ["N", 1.0, 0.3333, 0.1283], ["Ga", 0.1667, 0.6667, 0.1713], ["Ga", 0.3333, 1.0, 0.1713], ["Ga", 0.1667, 0.1667, 0.1713], ["Ga", 0.3333, 0.5, 0.1713], ["Ga", 0.5, 0.8333, 0.1713], ["Ga", 0.5, 0.3333, 0.1713], ["Ga", 0.6667, 0.6667, 0.1713], ["Ga", 0.8333, 1.0, 0.1713], ["Ga", 0.6667, 0.1667, 0.1713], ["Ga", 0.8333, 0.5, 0.1713], ["Ga", 0.0, 0.8333, 0.1713], ["Ga", 1.0, 0.3333, 0.1713], ["N", 0.0, 0.5, 0.1854], ["N", 0.1667, 0.8333, 0.1854], ["N", 0.0, 0.0, 0.1854], ["N", 0.1667, 0.3333, 0.1854], ["N", 0.3333, 0.6667, 0.1854], ["N", 0.3333, 0.1667, 0.1854], ["N", 0.5, 0.5, 0.1854], ["N", 0.6667, 0.8333, 0.1854], ["N", 0.5, 0.0, 0.1854], ["N", 0.6667, 0.3333, 0.1854], ["N", 0.8333, 0.6667, 0.1854], ["N", 0.8333, 0.1667, 0.1854], ["Ga", 0.0, 0.5, 0.2285], ["Ga", 0.1667, 0.8333, 0.2285], ["Ga", 0.0, 0.0, 0.2285], ["Ga", 0.1667, 0.3333, 0.2285], ["Ga", 0.3333, 0.6667, 0.2285], ["Ga", 0.3333, 0.1667, 0.2285], ["Ga", 0.5, 0.5, 0.2285], ["Ga", 0.6667, 0.8333, 0.2285], ["Ga", 0.5, 0.0, 0.2285], ["Ga", 0.6667, 0.3333, 0.2285], ["Ga", 0.8333, 0.6667, 0.2285], ["Ga", 0.8333, 0.1667, 0.2285], ["N", 0.1667, 0.6667, 0.2425], ["N", 0.3333, 1.0, 0.2425], ["N", 0.1667, 0.1667, 0.2425], ["N", 0.3333, 0.5, 0.2425], ["N", 0.5, 0.8333, 0.2425], ["N", 0.5, 0.3333, 0.2425], ["N", 0.6667, 0.6667, 0.2425], ["N", 0.8333, 1.0, 0.2425], ["N", 0.6667, 0.1667, 0.2425], ["N", 0.8333, 0.5, 0.2425], ["N", 0.0, 0.8333, 0.2425], ["N", 1.0, 0.3333, 0.2425], ["H", 0.3333, 1.0, 0.265], ["H", 0.1667, 0.1667, 0.265], ["H", 0.3333, 0.5, 0.265], ["H", 0.5, 0.8333, 0.265], ["H", 0.6667, 0.6667, 0.265], ["H", 0.6667, 0.1667, 0.265], ["H", 0.8333, 0.5, 0.265], ["H", 0.0, 0.8333, 0.265], ["H", 1.0, 0.3333, 0.265], ["O", 0.9481, 0.5148, 0.9049], ["O", 0.8023, 0.9711, 0.9148], ["O", 0.0914, 0.2482, 0.7233], ["Tb", 0.141, 0.8588, 0.7454], ["Hf", 0.0016, 0.1143, 0.8205], ["Tb", 0.5232, 0.3413, 0.934], ["O", 0.4697, 0.4951, 0.656], ["O", 0.6656, 0.8159, 0.8577], ["Tb", 0.2677, 0.4345, 0.8094], ["O", 0.9775, 0.4869, 0.6589], ["O", 0.8475, 0.1483, 0.8319], ["O", 0.3257, 0.0678, 0.8465], ["Hf", 0.8394, 0.5641, 0.7373], ["Hf", 0.41, 0.7768, 0.7438], ["O", 0.6164, 0.4081, 0.8557], ["O", 0.9193, 0.2515, 0.9036], ["O", 0.1905, 0.8377, 0.657], ["Tb", 0.5359, 0.5618, 0.867], ["O", 0.5353, 0.9726, 0.8858], ["O", 0.694, 0.5881, 0.9014], ["O", 0.6097, 0.2085, 0.8141], ["O", 0.0509, 0.448, 0.8183], ["O", 0.3805, 0.352, 0.8359], ["O", 0.3968, 0.386, 0.7163], ["Tb", 0.0446, 0.416, 0.8709], ["O", 0.3742, 0.1822, 0.6567], ["O", 0.9152, 0.6947, 0.8535], ["Hf", 0.982, 0.1466, 0.9334], ["Hf", 0.8402, 0.772, 0.681], ["Hf", 0.8574, 0.6968, 0.8089], ["O", 0.1516, 0.2818, 0.6608], ["O", 0.9925, 0.9645, 0.6582], ["O", 0.6454, 0.6214, 0.8163], ["Tb", 0.7759, 0.7655, 0.9334], ["O", 0.5066, 0.0223, 0.9588], ["O", 0.8445, 0.1867, 0.9591], ["Tb", 0.5436, 0.182, 0.8704], ["Tb", 0.3042, 0.4881, 0.6868], ["Hf", 0.8012, 0.3202, 0.6779], ["O", 0.4104, 0.6361, 0.8358], ["O", 0.6901, 0.3465, 0.9617], ["O", 0.001, 0.9985, 0.9574], ["Tb", 0.1276, 0.6813, 0.9305], ["Tb", 0.5455, 0.5651, 0.7447], ["Hf", 0.1319, 0.6632, 0.6826], ["O", 0.3076, 0.8421, 0.7732], ["O", 0.5696, 0.9706, 0.7316], ["O", 0.1165, 0.1378, 0.9044], ["O", 0.0012, 0.4952, 0.9595], ["O", 0.6514, 0.4187, 0.7546], ["O", 0.5962, 0.2111, 0.7003], ["O", 0.861, 0.6744, 0.9594], ["O", 0.5261, 0.9118, 0.8251], ["Tb", 0.3621, 0.0133, 0.6829], ["Tb", 0.6532, 0.9477, 0.6869], ["O", 0.328, 0.689, 0.9551], ["O", 0.2533, 0.5695, 0.7702], ["Tb", 0.2057, 0.0262, 0.9323], ["O", 0.1068, 0.2368, 0.787], ["O", 0.1247, 0.2823, 0.8493], ["O", 0.8181, 0.5029, 0.8045], ["O", 0.6932, 0.8103, 0.6592], ["Tb", 0.5399, 0.8826, 0.9355], ["Tb", 0.5578, 0.3834, 0.806], ["O", 0.2069, 0.0662, 0.7087], ["Hf", 0.7979, 0.5106, 0.8784], ["Tb", 0.6232, 0.2014, 0.7476], ["Tb", 0.0476, 0.4025, 0.7471], ["Hf", 0.0739, 0.1174, 0.6899], ["O", 0.0693, 0.8138, 0.8065], ["O", 0.569, 0.7658, 0.7697], ["O", 0.4666, 0.6787, 0.7143], ["O", 0.1541, 0.5325, 0.7096], ["Tb", 0.1475, 0.6594, 0.7997], ["Tb", 0.2579, 0.2155, 0.7514], ["O", 0.8325, 0.2632, 0.7703], ["O", 0.8599, 0.4038, 0.7183], ["O", 0.8327, 0.3644, 0.8565], ["O", 0.0751, 0.0244, 0.8478], ["Hf", 0.612, 0.7963, 0.8145], ["O", 0.511, 0.9734, 0.6582], ["O", 0.6526, 0.814, 0.9619], ["O", 0.2757, 0.6368, 0.6578], ["O", 0.1482, 0.323, 0.9549], ["O", 0.1411, 0.8514, 0.8973], ["O", 0.6878, 0.3641, 0.6525], ["O", 0.0673, 0.9974, 0.76], ["O", 0.7063, 0.597, 0.7074], ["Hf", 0.8294, 0.3171, 0.8131], ["O", 0.4066, 0.4115, 0.7774], ["O", 0.8127, 0.156, 0.6621], ["O", 0.35, 0.1909, 0.9603], ["O", 0.8531, 0.66, 0.6516], ["O", 0.8637, 0.957, 0.7073], ["Hf", 0.1273, 0.8711, 0.8544], ["O", 0.4825, 0.7004, 0.901], ["Tb", 0.857, 0.9294, 0.7558], ["Tb", 0.7514, 0.0245, 0.8741], ["Hf", 0.8389, 0.3461, 0.9361], ["O", 0.3621, 0.4028, 0.8942], ["O", 0.2237, 0.6154, 0.8895], ["Hf", 0.4034, 0.7676, 0.8668], ["O", 0.176, 0.852, 0.9596], ["O", 0.6824, 0.3185, 0.9057], ["O", 0.2795, 0.8193, 0.7133], ["O", 0.0218, 0.6202, 0.7584], ["O", 0.4958, 0.5046, 0.9567], ["O", 0.8193, 0.7147, 0.7628], ["O", 0.986, 0.7278, 0.7074], ["Hf", 0.2599, 0.2183, 0.8697], ["Tb", 0.332, 0.5129, 0.9315], ["O", 0.4078, 0.136, 0.7677], ["Tb", 0.4035, 0.0051, 0.8074], ["Tb", 0.5304, 0.3731, 0.6818], ["O", 0.3846, 0.1748, 0.8993], ["O", 0.8333, 0.913, 0.805], ["O", 0.2527, 0.7908, 0.8413]]}, "structure_after_r2scan": {"lattice_angstrom": [[9.567, 5.524, 0.0], [-9.567, 5.524, 0.0], [0.0, 0.0, 45.471]], "sites_fractional": [["Ga", 0.996, 0.4957, 0.6171], ["Ga", 0.1672, 0.8325, 0.6167], ["Ga", 0.9997, 0.9912, 0.6175], ["Ga", 0.1624, 0.321, 0.6197], ["Ga", 0.3247, 0.6599, 0.6183], ["Ga", 0.3378, 0.1668, 0.6175], ["Ga", 0.4943, 0.4983, 0.6165], ["Ga", 0.6671, 0.8224, 0.6184], ["Ga", 0.5003, 0.9915, 0.6178], ["Ga", 0.6657, 0.3325, 0.6126], ["Ga", 0.8335, 0.6595, 0.6127], ["Ga", 0.8295, 0.1588, 0.6189], ["N", 0.1616, 0.6627, 0.6029], ["N", 0.3369, 0.9984, 0.6033], ["N", 0.1662, 0.1596, 0.6038], ["N", 0.3232, 0.4925, 0.6037], ["N", 0.4987, 0.823, 0.6043], ["N", 0.4987, 0.3338, 0.6018], ["N", 0.6643, 0.6604, 0.602], ["N", 0.8321, 0.9951, 0.6045], ["N", 0.6656, 0.1608, 0.6034], ["N", 0.8352, 0.4945, 0.6002], ["N", 0.0018, 0.8307, 0.6016], ["N", 0.9972, 0.3262, 0.6052], ["Ga", 0.1659, 0.6662, 0.5601], ["Ga", 0.3341, 0.0001, 0.5603], ["Ga", 0.1668, 0.1661, 0.5606], ["Ga", 0.3312, 0.4989, 0.5606], ["Ga", 0.4997, 0.8314, 0.5608], ["Ga", 0.4991, 0.3336, 0.5594], ["Ga", 0.6657, 0.666, 0.5595], ["Ga", 0.8332, 0.9994, 0.5607], ["Ga", 0.6666, 0.165, 0.56], ["Ga", 0.8345, 0.4997, 0.5584], ["Ga", 0.0013, 0.8341, 0.5594], ["Ga", 1.0, 0.3324, 0.561], ["N", 0.0, 0.5, 0.5458], ["N", 0.1667, 0.8333, 0.5458], ["N", 0.0, 0.0, 0.5458], ["N", 0.1667, 0.3333, 0.5458], ["N", 0.3333, 0.6667, 0.5458], ["N", 0.3333, 0.1667, 0.5458], ["N", 0.5, 0.5, 0.5458], ["N", 0.6667, 0.8333, 0.5458], ["N", 0.5, 0.0, 0.5458], ["N", 0.6667, 0.3333, 0.5458], ["N", 0.8333, 0.6667, 0.5458], ["N", 0.8333, 0.1667, 0.5458], ["Ga", 0.0, 0.5, 0.5028], ["Ga", 0.1667, 0.8333, 0.5028], ["Ga", 0.0, 0.0, 0.5028], ["Ga", 0.1667, 0.3333, 0.5028], ["Ga", 0.3333, 0.6667, 0.5028], ["Ga", 0.3333, 0.1667, 0.5028], ["Ga", 0.5, 0.5, 0.5028], ["Ga", 0.6667, 0.8333, 0.5028], ["Ga", 0.5, 0.0, 0.5028], ["Ga", 0.6667, 0.3333, 0.5028], ["Ga", 0.8333, 0.6667, 0.5028], ["Ga", 0.8333, 0.1667, 0.5028], ["N", 0.1667, 0.6667, 0.4887], ["N", 0.3333, 1.0, 0.4887], ["N", 0.1667, 0.1667, 0.4887], ["N", 0.3333, 0.5, 0.4887], ["N", 0.5, 0.8333, 0.4887], ["N", 0.5, 0.3333, 0.4887], ["N", 0.6667, 0.6667, 0.4887], ["N", 0.8333, 1.0, 0.4887], ["N", 0.6667, 0.1667, 0.4887], ["N", 0.8333, 0.5, 0.4887], ["N", 0.0, 0.8333, 0.4887], ["N", 1.0, 0.3333, 0.4887], ["Ga", 0.1667, 0.6667, 0.4457], ["Ga", 0.3333, 1.0, 0.4457], ["Ga", 0.1667, 0.1667, 0.4457], ["Ga", 0.3333, 0.5, 0.4457], ["Ga", 0.5, 0.8333, 0.4457], ["Ga", 0.5, 0.3333, 0.4457], ["Ga", 0.6667, 0.6667, 0.4457], ["Ga", 0.8333, 1.0, 0.4457], ["Ga", 0.6667, 0.1667, 0.4457], ["Ga", 0.8333, 0.5, 0.4457], ["Ga", 0.0, 0.8333, 0.4457], ["Ga", 1.0, 0.3333, 0.4457], ["N", 0.0, 0.5, 0.4316], ["N", 0.1667, 0.8333, 0.4316], ["N", 0.0, 0.0, 0.4316], ["N", 0.1667, 0.3333, 0.4316], ["N", 0.3333, 0.6667, 0.4316], ["N", 0.3333, 0.1667, 0.4316], ["N", 0.5, 0.5, 0.4316], ["N", 0.6667, 0.8333, 0.4316], ["N", 0.5, 0.0, 0.4316], ["N", 0.6667, 0.3333, 0.4316], ["N", 0.8333, 0.6667, 0.4316], ["N", 0.8333, 0.1667, 0.4316], ["Ga", 0.0, 0.5, 0.3886], ["Ga", 0.1667, 0.8333, 0.3886], ["Ga", 0.0, 0.0, 0.3886], ["Ga", 0.1667, 0.3333, 0.3886], ["Ga", 0.3333, 0.6667, 0.3886], ["Ga", 0.3333, 0.1667, 0.3886], ["Ga", 0.5, 0.5, 0.3886], ["Ga", 0.6667, 0.8333, 0.3886], ["Ga", 0.5, 0.0, 0.3886], ["Ga", 0.6667, 0.3333, 0.3886], ["Ga", 0.8333, 0.6667, 0.3886], ["Ga", 0.8333, 0.1667, 0.3886], ["N", 0.1667, 0.6667, 0.3745], ["N", 0.3333, 1.0, 0.3745], ["N", 0.1667, 0.1667, 0.3745], ["N", 0.3333, 0.5, 0.3745], ["N", 0.5, 0.8333, 0.3745], ["N", 0.5, 0.3333, 0.3745], ["N", 0.6667, 0.6667, 0.3745], ["N", 0.8333, 1.0, 0.3745], ["N", 0.6667, 0.1667, 0.3745], ["N", 0.8333, 0.5, 0.3745], ["N", 0.0, 0.8333, 0.3745], ["N", 1.0, 0.3333, 0.3745], ["H", 0.3333, 1.0, 0.3521], ["H", 0.1667, 0.1667, 0.3521], ["H", 0.3333, 0.5, 0.3521], ["H", 0.5, 0.8333, 0.3521], ["H", 0.6667, 0.6667, 0.3521], ["H", 0.6667, 0.1667, 0.3521], ["H", 0.8333, 0.5, 0.3521], ["H", 0.0, 0.8333, 0.3521], ["H", 1.0, 0.3333, 0.3521], ["Ga", 0.0007, 0.5027, 0.0009], ["Ga", 0.1687, 0.841, 0.0006], ["Ga", 0.0028, 0.0024, 0.0005], ["Ga", 0.1636, 0.334, 0.9973], ["Ga", 0.3332, 0.6761, 0.998], ["Ga", 0.3374, 0.1757, 0.0005], ["Ga", 0.5045, 0.5084, 0.9981], ["Ga", 0.6652, 0.8358, 0.0028], ["Ga", 0.4992, 0.0103, 0.9996], ["Ga", 0.6717, 0.3397, 0.0018], ["Ga", 0.8395, 0.6715, 0.999], ["Ga", 0.8326, 0.1699, 0.0008], ["N", 0.1675, 0.6713, 0.0136], ["N", 0.3338, 0.0077, 0.0148], ["N", 0.1681, 0.1729, 0.0138], ["N", 0.3329, 0.505, 0.011], ["N", 0.4971, 0.8391, 0.0141], ["N", 0.5048, 0.3429, 0.0139], ["N", 0.6696, 0.6692, 0.0141], ["N", 0.8356, 0.0042, 0.014], ["N", 0.6686, 0.1711, 0.0148], ["N", 0.8377, 0.5061, 0.0149], ["N", 0.0019, 0.8379, 0.0148], ["N", 0.0016, 0.3359, 0.0141], ["Ga", 0.1671, 0.6674, 0.0567], ["Ga", 0.3335, 0.001, 0.0571], ["Ga", 0.1669, 0.1678, 0.0567], ["Ga", 0.3331, 0.5006, 0.0556], ["Ga", 0.4986, 0.834, 0.0569], ["Ga", 0.5006, 0.3349, 0.0569], ["Ga", 0.6672, 0.6659, 0.0568], ["Ga", 0.8342, 0.0009, 0.0571], ["Ga", 0.6666, 0.1667, 0.0573], ["Ga", 0.8342, 0.5013, 0.0573], ["Ga", 1.0, 0.8336, 0.0571], ["Ga", 0.0008, 0.3337, 0.0569], ["N", 0.0, 0.5, 0.0712], ["N", 0.1667, 0.8333, 0.0712], ["N", 0.0, 0.0, 0.0712], ["N", 0.1667, 0.3333, 0.0712], ["N", 0.3333, 0.6667, 0.0712], ["N", 0.3333, 0.1667, 0.0712], ["N", 0.5, 0.5, 0.0712], ["N", 0.6667, 0.8333, 0.0712], ["N", 0.5, 0.0, 0.0712], ["N", 0.6667, 0.3333, 0.0712], ["N", 0.8333, 0.6667, 0.0712], ["N", 0.8333, 0.1667, 0.0712], ["Ga", 0.0, 0.5, 0.1142], ["Ga", 0.1667, 0.8333, 0.1142], ["Ga", 0.0, 0.0, 0.1142], ["Ga", 0.1667, 0.3333, 0.1142], ["Ga", 0.3333, 0.6667, 0.1142], ["Ga", 0.3333, 0.1667, 0.1142], ["Ga", 0.5, 0.5, 0.1142], ["Ga", 0.6667, 0.8333, 0.1142], ["Ga", 0.5, 0.0, 0.1142], ["Ga", 0.6667, 0.3333, 0.1142], ["Ga", 0.8333, 0.6667, 0.1142], ["Ga", 0.8333, 0.1667, 0.1142], ["N", 0.1667, 0.6667, 0.1283], ["N", 0.3333, 1.0, 0.1283], ["N", 0.1667, 0.1667, 0.1283], ["N", 0.3333, 0.5, 0.1283], ["N", 0.5, 0.8333, 0.1283], ["N", 0.5, 0.3333, 0.1283], ["N", 0.6667, 0.6667, 0.1283], ["N", 0.8333, 1.0, 0.1283], ["N", 0.6667, 0.1667, 0.1283], ["N", 0.8333, 0.5, 0.1283], ["N", 0.0, 0.8333, 0.1283], ["N", 1.0, 0.3333, 0.1283], ["Ga", 0.1667, 0.6667, 0.1713], ["Ga", 0.3333, 1.0, 0.1713], ["Ga", 0.1667, 0.1667, 0.1713], ["Ga", 0.3333, 0.5, 0.1713], ["Ga", 0.5, 0.8333, 0.1713], ["Ga", 0.5, 0.3333, 0.1713], ["Ga", 0.6667, 0.6667, 0.1713], ["Ga", 0.8333, 1.0, 0.1713], ["Ga", 0.6667, 0.1667, 0.1713], ["Ga", 0.8333, 0.5, 0.1713], ["Ga", 0.0, 0.8333, 0.1713], ["Ga", 1.0, 0.3333, 0.1713], ["N", 0.0, 0.5, 0.1854], ["N", 0.1667, 0.8333, 0.1854], ["N", 0.0, 0.0, 0.1854], ["N", 0.1667, 0.3333, 0.1854], ["N", 0.3333, 0.6667, 0.1854], ["N", 0.3333, 0.1667, 0.1854], ["N", 0.5, 0.5, 0.1854], ["N", 0.6667, 0.8333, 0.1854], ["N", 0.5, 0.0, 0.1854], ["N", 0.6667, 0.3333, 0.1854], ["N", 0.8333, 0.6667, 0.1854], ["N", 0.8333, 0.1667, 0.1854], ["Ga", 0.0, 0.5, 0.2285], ["Ga", 0.1667, 0.8333, 0.2285], ["Ga", 0.0, 0.0, 0.2285], ["Ga", 0.1667, 0.3333, 0.2285], ["Ga", 0.3333, 0.6667, 0.2285], ["Ga", 0.3333, 0.1667, 0.2285], ["Ga", 0.5, 0.5, 0.2285], ["Ga", 0.6667, 0.8333, 0.2285], ["Ga", 0.5, 0.0, 0.2285], ["Ga", 0.6667, 0.3333, 0.2285], ["Ga", 0.8333, 0.6667, 0.2285], ["Ga", 0.8333, 0.1667, 0.2285], ["N", 0.1667, 0.6667, 0.2425], ["N", 0.3333, 1.0, 0.2425], ["N", 0.1667, 0.1667, 0.2425], ["N", 0.3333, 0.5, 0.2425], ["N", 0.5, 0.8333, 0.2425], ["N", 0.5, 0.3333, 0.2425], ["N", 0.6667, 0.6667, 0.2425], ["N", 0.8333, 1.0, 0.2425], ["N", 0.6667, 0.1667, 0.2425], ["N", 0.8333, 0.5, 0.2425], ["N", 0.0, 0.8333, 0.2425], ["N", 1.0, 0.3333, 0.2425], ["H", 0.3333, 1.0, 0.265], ["H", 0.1667, 0.1667, 0.265], ["H", 0.3333, 0.5, 0.265], ["H", 0.5, 0.8333, 0.265], ["H", 0.6667, 0.6667, 0.265], ["H", 0.6667, 0.1667, 0.265], ["H", 0.8333, 0.5, 0.265], ["H", 0.0, 0.8333, 0.265], ["H", 1.0, 0.3333, 0.265], ["O", 0.9463, 0.5116, 0.9049], ["O", 0.8078, 0.9636, 0.9156], ["O", 0.095, 0.2539, 0.7226], ["Tb", 0.1347, 0.8568, 0.746], ["Hf", 0.002, 0.1115, 0.8201], ["Tb", 0.5257, 0.344, 0.9325], ["O", 0.4694, 0.4973, 0.6562], ["O", 0.6642, 0.8078, 0.858], ["Tb", 0.2664, 0.4334, 0.8098], ["O", 0.9765, 0.4869, 0.6591], ["O", 0.8505, 0.1468, 0.8323], ["O", 0.3209, 0.0635, 0.8466], ["Hf", 0.8394, 0.5641, 0.7367], ["Hf", 0.4053, 0.7747, 0.7441], ["O", 0.6156, 0.4013, 0.8549], ["O", 0.9197, 0.248, 0.904], ["O", 0.1896, 0.8403, 0.6572], ["Tb", 0.5322, 0.5515, 0.866], ["O", 0.5343, 0.9663, 0.8866], ["O", 0.679, 0.5625, 0.9021], ["O", 0.6114, 0.2034, 0.815], ["O", 0.0508, 0.4452, 0.8181], ["O", 0.3805, 0.3503, 0.8361], ["O", 0.3973, 0.3882, 0.7167], ["Tb", 0.0451, 0.4116, 0.8711], ["O", 0.3713, 0.185, 0.6573], ["O", 0.9099, 0.6904, 0.8541], ["Hf", 0.9818, 0.1422, 0.934], ["Hf", 0.8402, 0.7741, 0.6809], ["Hf", 0.8536, 0.6915, 0.8093], ["O", 0.1491, 0.2822, 0.6607], ["O", 0.9941, 0.965, 0.6582], ["O", 0.6418, 0.6167, 0.8154], ["Tb", 0.7364, 0.7395, 0.9332], ["O", 0.4982, 0.0246, 0.9599], ["O", 0.8419, 0.1834, 0.9594], ["Tb", 0.5443, 0.1757, 0.8699], ["Tb", 0.3003, 0.4858, 0.6874], ["Hf", 0.8003, 0.3183, 0.678], ["O", 0.4077, 0.6333, 0.8363], ["O", 0.6909, 0.3477, 0.9615], ["O", 0.0174, 0.0144, 0.9597], ["Tb", 0.1247, 0.6797, 0.9309], ["Tb", 0.5466, 0.5679, 0.7454], ["Hf", 0.1322, 0.6652, 0.6825], ["O", 0.3053, 0.8441, 0.7732], ["O", 0.5661, 0.9709, 0.7326], ["O", 0.118, 0.1391, 0.9048], ["O", 0.9966, 0.494, 0.96], ["O", 0.6519, 0.4221, 0.7544], ["O", 0.5955, 0.2093, 0.7], ["O", 0.8529, 0.6812, 0.9592], ["O", 0.527, 0.9102, 0.8263], ["Tb", 0.362, 0.0159, 0.6836], ["Tb", 0.6452, 0.9419, 0.6877], ["O", 0.3254, 0.6898, 0.9556], ["O", 0.2578, 0.5756, 0.7701], ["Tb", 0.2062, 0.0269, 0.9332], ["O", 0.1043, 0.2382, 0.7867], ["O", 0.1253, 0.2791, 0.8488], ["O", 0.8163, 0.4983, 0.8053], ["O", 0.6934, 0.8112, 0.6592], ["Tb", 0.5287, 0.8835, 0.9362], ["Tb", 0.5544, 0.3753, 0.8051], ["O", 0.2031, 0.0649, 0.7097], ["Hf", 0.7958, 0.5036, 0.8781], ["Tb", 0.6245, 0.202, 0.7477], ["Tb", 0.0474, 0.4031, 0.7479], ["Hf", 0.0726, 0.1179, 0.6901], ["O", 0.0662, 0.8106, 0.8071], ["O", 0.5702, 0.7691, 0.7699], ["O", 0.4675, 0.6837, 0.7139], ["O", 0.1521, 0.5357, 0.7101], ["Tb", 0.1475, 0.6592, 0.8003], ["Tb", 0.2568, 0.2169, 0.7519], ["O", 0.8313, 0.2604, 0.7705], ["O", 0.8555, 0.3994, 0.7187], ["O", 0.8336, 0.3606, 0.8567], ["O", 0.0702, 0.0203, 0.8485], ["Hf", 0.6106, 0.7937, 0.8149], ["O", 0.5087, 0.9729, 0.6582], ["O", 0.6448, 0.8225, 0.9632], ["O", 0.2758, 0.6383, 0.6579], ["O", 0.1469, 0.3253, 0.9555], ["O", 0.1422, 0.851, 0.8974], ["O", 0.688, 0.3621, 0.6525], ["O", 0.0644, 0.9996, 0.7618], ["O", 0.7062, 0.6005, 0.7076], ["Hf", 0.8294, 0.3129, 0.8134], ["O", 0.4044, 0.4124, 0.7775], ["O", 0.8108, 0.1548, 0.6622], ["O", 0.3521, 0.1991, 0.9605], ["O", 0.8481, 0.6579, 0.652], ["O", 0.8658, 0.9597, 0.7074], ["Hf", 0.1238, 0.8674, 0.8548], ["O", 0.4877, 0.6973, 0.902], ["Tb", 0.8508, 0.9269, 0.7564], ["Tb", 0.7534, 0.0177, 0.8749], ["Hf", 0.838, 0.3425, 0.9361], ["O", 0.359, 0.3984, 0.8943], ["O", 0.2269, 0.6124, 0.8912], ["Hf", 0.4034, 0.7623, 0.8678], ["O", 0.1737, 0.8504, 0.9605], ["O", 0.6822, 0.3089, 0.9054], ["O", 0.2774, 0.8193, 0.7136], ["O", 0.0187, 0.6176, 0.7589], ["O", 0.5074, 0.5183, 0.9561], ["O", 0.8235, 0.716, 0.7628], ["O", 0.9855, 0.7267, 0.7072], ["Hf", 0.2583, 0.2137, 0.8699], ["Tb", 0.3287, 0.5109, 0.9315], ["O", 0.4146, 0.1474, 0.7699], ["Tb", 0.4034, 0.0034, 0.808], ["Tb", 0.5332, 0.3778, 0.6822], ["O", 0.3855, 0.1729, 0.8991], ["O", 0.8306, 0.9097, 0.8059], ["O", 0.2508, 0.7869, 0.8426]]}, "definitions": "The barrier for holes is the channel's valence edge less the insulator's, and that for electrons is the insulator's conduction edge less the channel's. By our own rule, the glass's valence edge passes over one filled level for every 20 anions, which in oxides usually puts it 0.2 to 0.7 eV under the highest, and with nitrogen can put it further. Its conduction edge passes over up to as many empty levels that are spread over fewer than ten atoms.", "run_times": ["r²SCAN and HSE06 on the channel's crystal in our DFT code (4 atoms): 11 s on 16 vCPUs (Intel Xeon).", "melt, quench and vibrations of the glass with PET-MAD, 6 runs (100 atoms): 2,439 to 3,209 s each on 4 vCPUs (AMD EPYC).", "r²SCAN relaxation of the glass in our DFT code, 6 runs (100 atoms): 208 to 530 s each on 16 vCPUs (AMD EPYC, Intel Xeon).", "levels of the glass in our DFT code, once with HSE06 and twice with dielectric-dependent PBE0, 6 runs (100 atoms): 342 to 630 s each on 16 vCPUs (AMD EPYC).", "melt and quench of the insulator on the channel with PET-MAD, 10 runs (285 atoms): 802 to 1,976 s each on 16 vCPUs (AMD EPYC, Intel Xeon).", "r²SCAN relaxation of the stack in our DFT code, 10 runs (375 atoms): 409 to 925 s each on 16 vCPUs (AMD EPYC, Intel Xeon)."]}